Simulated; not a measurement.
{"formula": "Hf3AuIn2", "space_group": "P4/mmm", "property": "orbital make-up of the electronic states", "method": {"name": "r²SCAN, with Löwdin's projections of the states", "program": "our DFT code", "known_error": "In our tests on 61 crystals, our DFT code and VASP agreed within 0.05 eV on a centre and 1 point on a share nine times in ten, but another choice of orbitals often changes a share by 10 to 60% of itself, and typically moves a centre by 0.1 eV, or by 0.3 for an early metal's d and 0.7 for a metal's p."}, "notes": ["Our DFT code projects the states on free atoms' orbitals, made orthogonal by Löwdin's method, and our own script averages over energy, so counts and shares are approximate.", "A shell's centre is the mean energy of the middle 80% of its filled states, over all its element's atoms, and its marks are the means around their 10% and 90% points. Its count includes its share of the bonds, so a formally empty shell has one too.", "Energies are from the Fermi level, and states are counted down to −12 eV, or −17 for Hf 5d, In 5s and In 5p. A shell may have gaps between its marks, so its centre is a mean and needn't be a level. Weight in a distant band can pull a mark far out, and the centre too.", "Densities of states are of both spins, and are converged to about 5%, except beside narrow peaks and in dips. Those at the Fermi level are averaged over about 0.1 eV, so beside a steep edge they take in its tail.", "The rest of the states lies in shells that aren't named, such as most elements' outer s, or in no orbital, as between the atoms. Most metals' empty p shells aren't projected on, so their neighbours' counts and shares take in part of that weight.", "These states are calculated without spin–orbit coupling, which would split Au 5d, Hf 5d and In 5p."], "values": {"filled_shells": {"Hf 5d": {"electrons_per_atom": 3.1, "centre_eV": -2.0, "lower_mark_eV": -5.8, "upper_mark_eV": -0.3}, "Au 5d": {"electrons_per_atom": 9.5, "centre_eV": -5.38, "lower_mark_eV": -6.3, "upper_mark_eV": -3.7}, "In 5s": {"electrons_per_atom": 1.0, "centre_eV": -6.38, "lower_mark_eV": -8.9, "upper_mark_eV": -3.0}, "In 5p": {"electrons_per_atom": 2.3, "centre_eV": -3.18, "lower_mark_eV": -7.2, "upper_mark_eV": -0.9}}, "states_at_the_fermi_level_per_eV_per_atom": 0.55, "mean_states_per_eV_per_atom_in_ranges_from_the_fermi_level": {"−1.5 to 0 eV": 0.71, "−0.3 to 0 eV": 0.63, "0 to 0.3 eV": 0.58, "0 to 1.5 eV": 0.55}, "shares_at_the_fermi_level_percent": {"Hf 5d": 77, "In 5p": 9, "Au 5d": 4, "In 5s": 1, "the rest": 9}, "states_at_the_fermi_level_per_eV_per_atom_of_its_element": {"Hf 5d": 0.85, "Au 5d": 0.12, "In 5s": 0.013, "In 5p": 0.14}}, "structure": {"cell": {"a": 3.099, "c": 12.836}, "sites": [["Hf", "1a", 0, 0, 0], ["Hf", "2g", 0, 0, 0.3464], ["Au", "1d", 0.5, 0.5, 0.5], ["In", "2h", 0.5, 0.5, 0.1733]], "relaxed_in": "r²SCAN", "starting_structure": "a calculated one from the Alexandria database"}, "ground_state": {"method": "r²SCAN", "program": "our DFT code", "energy_above_hull_meV_per_atom": 43, "magnetic_order": "none"}, "notes_on_the_results": {"notes": ["Within 1.5 eV of the Fermi level the density of states, per eV and atom and averaged over about 0.1 eV, is highest (0.94) at −0.65 eV. It stays above half of that from −1.28 to +1.18 eV. Within 1.5 eV of the Fermi level it is lowest (0.39) at −1.40 eV."]}, "run_times": {"this_property": ["Our DFT code, r²SCAN single point with density of states (6 atoms, 363 k-points, 2,205-point k-mesh for the density of states): 40 s on 4 vCPUs (AMD EPYC)."]}}